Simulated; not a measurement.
{"formula": "Sc12FeIn3", "space_group": "Cmmm", "property": "relaxed structure and formation energy", "method": {"name": "r²SCAN", "program": "dft", "known_error": "On magnetic metals in our tests, it missed measured formation enthalpies by 0.08 eV per atom and volumes by 2% on average. Its competing phases and elements may have used any of our builds. Put on one zero, their energies agreed within 0.13 meV per atom in nine of ten, but about one magnetic run in fifty ended in another state."}, "notes": ["A learned potential took the relaxation's first steps, and DFT finished it. No distortion of lower symmetry was looked for, except any that an order of spins or orbitals brings, so the crystal may be unstable against one.", "The hull is built from a list of measured and predicted phases of these elements, in the same method. Most of those were relaxed by a learned potential and then loosely by DFT, which in a few left the potential's cell as it was.", "In our tests the cohesive energies of 22 transition metals missed by 0.4 eV per atom on average, and a compound carries its elements' errors in proportion.", "The states at the Fermi level are averaged over about 0.1 eV.", "A label such as Sc1 counts that element's sites, in the structure's order.", "The formation energy is relative to hcp Sc (ferromagnetic in r²SCAN, unlike the real metal; the moments lower that metal by about 40 meV per Sc atom), ferromagnetic bcc Fe and tetragonal In.", "Our list of phases has no other structure of this formula, so none was compared.", "r²SCAN puts the magnetic metals Cr, Fe and Co too low in energy beside many of their compounds, so one that has been made can seem unstable, most of all where that element is among its competing phases. In our tests, the formation energies of CoSb, Co₂P, Zr₂Co, HfCo₂, FeGe, FeSi and Cr₃Si lay about 0.1 to 0.2 eV per atom above measured ones, but those of Pt's alloys with Cr or Fe (CrPt₃, FePt, FePt₃ and Fe₃Pt) lay about as far below.", "r²SCAN can give a metal moments that are too large, or that the real one lacks, and can choose the wrong order."], "structure": {"cell": {"a": 9.012, "b": 35.461, "c": 4.521}, "sites": [["Sc", "4e", 0.25, 0.25, 0], ["Sc", "4g", 0.23, 0, 0], ["Sc", "4i", 0, 0.0603, 0], ["Sc", "4i", 0, 0.186, 0], ["Sc", "4i", 0, 0.3138, 0], ["Sc", "4i", 0, 0.4457, 0], ["Sc", "8p", 0.2457, 0.3767, 0], ["Sc", "8q", 0.2475, 0.4428, 0.5], ["Sc", "8q", 0.25, 0.186, 0.5], ["Fe", "2c", 0.5, 0, 0.5], ["Fe", "2d", 0, 0, 0.5], ["In", "4j", 0, 0.1224, 0.5], ["In", "4j", 0, 0.2499, 0.5], ["In", "4j", 0, 0.3786, 0.5]], "relaxed_in": "r²SCAN", "before_relaxation": {"source": "a calculated one from the Alexandria database", "space_group": "P4/mmm", "cell": {"a": 4.5, "c": 17.722}, "sites": [["Sc", "1a", 0, 0, 0], ["Sc", "1b", 0, 0, 0.5], ["Sc", "2g", 0, 0, 0.2437], ["Sc", "4i", 0, 0.5, 0.1113], ["Sc", "4i", 0, 0.5, 0.3713], ["Fe", "1c", 0.5, 0.5, 0], ["In", "1d", 0.5, 0.5, 0.5], ["In", "2h", 0.5, 0.5, 0.2435]]}}, "values": {"formation_energy_eV_per_atom": -0.235, "energy_above_hull_meV_per_atom": 67, "cohesive_energy_eV_per_atom": 4.0, "band_gap_eV": 0.0, "states_at_fermi_level_per_eV_per_atom": 0.67, "unenhanced_sommerfeld_coefficient_mJ_per_K2_per_mol_of_atoms": 1.59, "density_g_per_cm3": 4.32, "volume_Å3_per_atom": 22.58, "magnetic_order": "ferrimagnetic", "kind_of_order_is_decided_in_this_method": true, "net_moment_μB_per_formula_unit": 4.69, "dimensions_of_bonding": 3, "is_polar": false, "nearest_neighbours_Å": {"Sc–Fe": 2.97, "Sc–Sc": 2.98, "Sc–In": 3.16}, "neighbours": {"Sc1, Sc4, Sc5 and Sc9": "4 In at 3.19 to 3.22 Å and 8 Sc at 3.14 to 3.20 Å [cuboctahedron]", "Sc2": "8 Sc (2 at 2.98, 4 at 3.04 and 2 at 3.10 Å) and 4 Fe (2 at 3.07 and 2 at 3.32 Å) [cuboctahedron]", "Sc3 and Sc8": "8 Sc at 2.98 to 3.26 Å, 2 Fe at 3.02 to 3.11 Å and 2 In at 3.16 to 3.24 Å [cuboctahedron]", "Sc6": "2 Fe at 2.97 Å, 8 Sc (2 at 3.10, 4 at 3.18 and 2 at 3.30 Å) and 2 In at 3.28 Å [cuboctahedron]", "Sc7": "8 Sc at 3.14 to 3.30 Å and 4 In (2 at 3.16 and 2 at 3.22 Å) [cuboctahedron]", "Fe1": "12 Sc (4 at 2.97, 4 at 3.02 and 4 at 3.32 Å) [cuboctahedron]", "Fe2": "12 Sc (4 at 3.05, 4 at 3.07 and 4 at 3.11 Å) [cuboctahedron]", "In1, In2 and In3": "12 Sc at 3.16 to 3.28 Å [cuboctahedron]"}, "lowest_mixture_of_other_formulas": [{"formula": "Sc3In", "space_group": "P6_3/mmc", "share_of_atoms": 0.75, "formation_energy_eV_per_atom": -0.382, "structure_is_from": "the Materials Project"}, {"formula": "Sc", "share_of_atoms": 0.156}, {"formula": "ScFe2", "space_group": "Fd-3m", "share_of_atoms": 0.094, "formation_energy_eV_per_atom": -0.164, "structure_is_from": "the Materials Project"}], "energy_above_that_mixture_meV_per_atom": 67}, "notes_on_the_results": {"notes": ["The crystal's relaxation began in space group P4/mmm with 16 atoms in the primitive cell, and didn't keep that symmetry."]}, "run_times": {"relaxation_and_ground_state": ["The learned potential PET-OMat, first guess at the structure, which DFT may not use (16 atoms): 7 s on 4 vCPUs (AMD EPYC).", "r²SCAN single point (16 atoms, 32 k-points, spin-polarised): 52 s on 4 vCPUs (Intel Xeon).", "r²SCAN relaxation, 4 runs (spin-polarised): from 43 s (16 atoms, 128 k-points, 5 steps) to 3.4 min (32 atoms, 56 k-points, 6 steps) on 16 vCPUs (Intel Xeon), summing to 7.7 min.", "r²SCAN single point (16 atoms, 144 k-points, light settings): 41 s on 4 vCPUs (Intel Xeon).", "r²SCAN single point, 12 runs (spin-polarised): from 8 s (16 atoms, 144 k-points, light settings) to 4.5 min (32 atoms, 288 k-points) on 16 vCPUs, summing to 17 min.", "r²SCAN single point with band energies (32 atoms, 288 k-points, bands at 79 k-points, spin-polarised): 2.3 min on 16 vCPUs (AMD EPYC).", "Together these used 7.3 vCPU-hours."]}}